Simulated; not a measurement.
{"formula": "C14H16N6NiO4S2", "space_group": "P-1", "property": "effective masses", "method": {"name": "r²SCAN+rVV10 without spin–orbit coupling or phonons, as the bare bands' conductivity masses, averaged over each edge's carriers at 300 K", "program": "The DFT code and BoltzTraP2 26.3.1"}, "notes": ["A carrier's mass is the harmonic mean over directions.", "The distance to the next band is the least at one k-point, among the states within 0.1 eV of the edge.", "A density-of-states mass is that of one band with both spins which would hold as many carriers.", "The moments are held in their order, which a real crystal may have lost at 300 K. Another order, even of nearly the same energy, can halve or double a heavy mass.", "Values are capped at 50 mₑ. A heavier mass is only rough, and the interpolation's noise can make it far too light.", "Coordinates of k are in the reciprocal axes of the conventional cell.", "The remaining notes are on the crystal's structure and ground state.", "Without a U, the gap in r²SCAN+rVV10 of a compound with moments on an open d shell can be several times too narrow.", "r²SCAN+rVV10 can choose the wrong magnetic order, or give one to a crystal that really has none."], "caution": "Some of these results are doubtful; see the notes after them.", "structure": {"cell": {"a": 7.439, "b": 7.864, "c": 8.833, "alpha": 73.93, "beta": 70.65, "gamma": 66.05}, "sites": [["Ni", "1a", 0, 0, 0], ["C", "2i", 0.0041, 0.2522, 0.3757], ["C", "2i", 0.0454, 0.1784, 0.2369], ["C", "2i", 0.1533, 0.3156, 0.4021], ["C", "2i", 0.1753, 0.7444, 0.5059], ["C", "2i", 0.2552, 0.8785, 0.676], ["C", "2i", 0.3084, 0.8082, 0.5332], ["C", "2i", 0.4268, 0.7692, 0.0693], ["O", "2i", 0.044, 0.2477, 0.8635], ["O", "2i", 0.168, 0.3039, 0.5406], ["N", "2i", 0.0803, 0.8873, 0.7882], ["N", "2i", 0.274, 0.3795, 0.269], ["N", "2i", 0.2907, 0.8838, 0.0185], ["H", "2i", 0.0678, 0.2599, 0.7453], ["H", "2i", 0.187, 0.165, 0.1444], ["H", "2i", 0.1616, 0.2655, 0.874], ["H", "2i", 0.2092, 0.6918, 0.3948], ["H", "2i", 0.248, 0.4123, 0.157], ["H", "2i", 0.354, 0.9299, 0.7033], ["H", "2i", 0.3804, 0.4219, 0.2796], ["H", "2i", 0.4526, 0.8019, 0.4463], ["S", "2i", 0.3854, 0.3941, 0.8605]], "relaxed_in": "r²SCAN+rVV10", "starting_structure": "a measured one from the Crystallography Open Database"}, "values": {"electron_mass_mₑ": 4.1, "electron_masses_by_direction_mₑ": {"at 3° from a": 1.6, "at 13° from the normal to the ac plane": 13, "at 3° from the normal to the ab plane": 45}, "electron_density_of_states_mass_mₑ": 6.2, "effective_density_of_conduction_states_at_300_K_per_cm3": 3.9e+20, "conduction_bottom_at": "Γ", "distance_to_the_next_conduction_band_of_its_spin_eV": 0.0, "distance_to_the_conduction_bottom_of_the_other_spin_eV": 0.0, "hole_mass_mₑ": 27, "hole_masses_by_direction_mₑ": {"at 4° from a": 12, "at 22° from the normal to the ac plane": "over 50", "at 13° from the normal to the ab plane": "over 50"}, "hole_density_of_states_mass_mₑ": 9.2, "effective_density_of_valence_states_at_300_K_per_cm3": 7e+20, "valence_top_at": "zone-boundary point k = (0.5, 0, 0.5)", "distance_to_the_next_valence_band_of_its_spin_eV": 0.09, "distance_to_the_valence_top_of_the_other_spin_eV": 0.07}, "ground_state": {"method": "r²SCAN+rVV10", "program": "dft", "energy_above_hull_meV_per_atom": 182, "magnetic_order": "ferromagnetic", "kind_of_order_is_decided_in_this_method": false}, "notes_on_the_results": {"notes": ["Holes, whose edge lies at the zone-boundary point k = (0.5, 0, 0.5): 12.1 mₑ at 4° from a, 60 at 22° from the normal to the ac plane and 99 at 13° from the normal to the ab plane, with a harmonic mean of 27.4. Their density-of-states mass, that of one band with both spins which would hold as many carriers as all their valleys do, is 9.24 mₑ. At the edge's own wavevector, the next band of its spin lies 0.38 eV lower. Among the states within 0.1 eV of the edge, that vertical distance falls to about 0.09 eV. The other spin's edge lies about 0.07 eV lower.", "HSE06 puts the valence top at zone-boundary point k = (0, 0, 0.5), so the holes' masses may differ from these.", "The remaining notes are on the crystal's structure and ground state.", "Its volume ends 8% smaller than in the measured structure from which it began. The calculation leaves out thermal and zero-point expansion.", "The magnetic order is undecided, since the lowest states are too close to rank with confidence. The spins lie 7.4 Å or more apart and hardly couple, so they would be paramagnetic at all but the lowest temperatures."], "on_the_method": {"known_error": "We have no test on magnets or on crystals of molecules or on bands as narrow as its electrons' and holes', whose masses depend strongly on the functional, and whose real carriers often hop as small polarons."}}, "run_times": {"this_property": ["r²SCAN+rVV10 single point with band energies, 6 runs (43 atoms, 100 k-points, spin-polarised): from 33 s (bands at 1 k-point) to 1.9 min (bands at 320 k-points) on 16 vCPUs, summing to 6.6 min.", "BoltzTraP2, band interpolation and Boltzmann transport (43 atoms, 13 bands, 415 irreducible k-points): 8 s on 4 vCPUs (AMD EPYC).", "Together these used 1.8 vCPU-hours."]}}